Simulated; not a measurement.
{"formula": "Pa2Br8F", "space_group": "Immm", "property": "orbital make-up of the electronic states", "method": {"name": "r²SCAN+rVV10, with Löwdin's projections of the states", "program": "our DFT code", "known_error": "In our tests on 61 crystals, our DFT code and VASP agreed within 0.05 eV on a centre and 1 point on a share nine times in ten, but another choice of orbitals often changes a share by 10 to 60% of itself, and typically moves a centre by 0.1 eV, or by 0.3 for an early metal's d and 0.7 for a metal's p."}, "notes": ["Our DFT code projects the states on free atoms' orbitals, made orthogonal by Löwdin's method, and our own script averages over energy, so counts and shares are approximate.", "A shell's centre is the mean energy of the middle 80% of its filled states, over all its element's atoms, and its marks are the means around their 10% and 90% points. Its count includes its share of the bonds, so a formally empty shell has one too.", "What a shell has below the lowest energy that is counted, as in the 2s bands of N, O and F, is left out, so its count can be short.", "Energies are from the Fermi level, and states are counted down to −12 eV. A shell may have gaps between its marks, so its centre is a mean and needn't be a level. Weight in a distant band can pull a mark far out, and the centre too.", "In reality the 5f states of Pa are much changed by spin–orbit coupling and by correlation, which are left out, so their figures are only a rough guide.", "Densities of states are of both spins, and are converged to about 5%, except beside narrow peaks and in dips. Those at the Fermi level are averaged over about 0.1 eV, so beside a steep edge they take in its tail.", "Most metals' empty p shells aren't projected on, so their neighbours' counts and shares take in part of that weight.", "The d shell of Pa is wide enough to take in part of the neighbours' states, so its weight in the filled states and at the Fermi level can be too high.", "These states are calculated without spin–orbit coupling, which would split Br 4p.", "The remaining notes are on the crystal's structure and ground state.", "Few compounds of Pa have been made, so a missing competing phase is likelier than usual.", "A partly filled 5f shell has several states in r²SCAN, and a calculation can end in one that is up to 0.1 eV per atom above the lowest, with another gap and another ranking of the magnetic orders.", "r²SCAN+rVV10 can give a metal moments that are too large, or that the real one lacks, and can choose the wrong order."], "caution": "The crystal's structure or ground state is in some doubt; see the notes after the results.", "values": {"filled_shells": {"Pa 6d": {"electrons_per_atom": 1.8, "centre_eV": -3.92, "lower_mark_eV": -6.6, "upper_mark_eV": -2.6}, "Pa 5f": {"electrons_per_atom": 1.7, "centre_eV": -2.06, "lower_mark_eV": -4.4, "upper_mark_eV": 0.0}, "Br 4p": {"electrons_per_atom": 5.2, "centre_eV": -3.04, "lower_mark_eV": -4.3, "upper_mark_eV": -2.1}, "F 2p": {"electrons_per_atom": 5.3, "centre_eV": -7.29, "lower_mark_eV": -7.9, "upper_mark_eV": -6.6}}, "states_at_the_fermi_level_per_eV_per_atom": 1.01, "mean_states_per_eV_per_atom_in_ranges_from_the_fermi_level": {"−1.5 to 0 eV": 0.061, "−0.3 to 0 eV": 0.3, "0 to 0.3 eV": 0.3, "0 to 1.5 eV": 1.43}, "shares_at_the_fermi_level_percent": {"Pa 5f": 99}, "states_at_the_fermi_level_per_eV_per_atom_of_its_element": {"Pa 6d": 0.005, "Pa 5f": 5.53, "Br 4p": 0.007, "F 2p": 0.0}}, "structure": {"cell": {"a": 5.693, "b": 10.598, "c": 13.758}, "sites": [["Pa", "4i", 0, 0, 0.1645], ["Br", "4i", 0, 0, 0.3574], ["Br", "4j", 0.5, 0, 0.1408], ["Br", "8l", 0, 0.2502, 0.1455], ["F", "2a", 0, 0, 0]], "relaxed_in": "r²SCAN+rVV10", "starting_structure": "a calculated one from the Alexandria database"}, "ground_state": {"method": "r²SCAN+rVV10", "program": "our DFT code", "energy_above_hull_meV_per_atom": 101, "magnetic_order": "antiferromagnetic"}, "notes_on_the_results": {"notes": ["Within 1.5 eV of the Fermi level the density of states, per eV and atom and averaged over about 0.1 eV, is highest (3.51) at +1.15 eV. It stays above half of that from +0.83 to +1.48 eV. Unaveraged, it is under 0.002, as in a gap or a very light band, from about −1.78 to −0.03 eV.", "The remaining notes are on the crystal's structure and ground state.", "The ground state's moments on protactinium are the spins alone, without the orbital moments that spin–orbit coupling brings. The real moments on protactinium, and their order, may be quite different, or they may vanish.", "The ground state's Fermi level lies less than 0.1 eV above a gap of about 1.8 eV, with 2 electrons between them for every 22 atoms, and less than 0.1 eV below a gap of about 0.7 eV, with 2 holes between them for every 22 atoms. r²SCAN puts the filled 5f levels of protactinium too high and the empty ones too low, which can close a gap. Such salts are usually insulators, so the real crystal may well have a gap."]}, "run_times": {"this_property": ["Our DFT code, r²SCAN+rVV10 single point with density of states (22 atoms, 100 k-points, 448-point k-mesh for the density of states, spin-polarised): 3.4 min on 16 vCPUs (Intel Xeon)."]}}